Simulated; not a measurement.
{"formula": "CsLiLa2O4", "space_group": "Cmcm", "property": "band gap under pressure", "method": {"name": "r²SCAN, from cells of slightly less and more volume with the shape and atoms relaxed, at 0 K", "program": "dft", "known_error": "In our tests of r²SCAN on nine mostly stiff crystals without moments, the gap's dE/d ln V was on average 1.0 eV from the measured one and its dE/dP 7 meV per GPa, though a soft crystal's error per GPa can be many times that."}, "notes": ["The remaining notes are on the crystal's structure and ground state.", "The gap in r²SCAN is typically 20 to 30% too narrow, by our tests."], "structure": {"cell": {"a": 3.731, "b": 12.598, "c": 12.106}, "sites": [["Cs", "4c", 0, 0.0993, 0.25], ["Li", "4c", 0, 0.8155, 0.25], ["La", "8f", 0, 0.3665, 0.057], ["O", "4a", 0, 0, 0], ["O", "4c", 0, 0.389, 0.25], ["O", "8f", 0, 0.2458, 0.6002]], "relaxed_in": "r²SCAN", "starting_structure": "a calculated one from the Alexandria database"}, "values": {"gap_slope_with_pressure_meV_per_GPa": -20.7, "gap_slope_with_log_volume_eV": 1.63, "least_direct_gap_slope_with_log_volume_eV": 1.57, "hydrostatic_bulk_modulus_GPa": 78.7}, "ground_state": {"method": "r²SCAN", "program": "dft", "energy_above_hull_meV_per_atom": 0, "band_gap_eV": 3.64, "magnetic_order": "none"}, "notes_on_the_results": {"notes": ["With 2% less and more volume (steps of 0.02 in ln V), and the shape and atoms relaxed, the pressure changes by +1.65 and −1.50 GPa, which is a bulk modulus of 78.7 GPa. Each 1% of volume changes a by 0.30%, b by 0.38% and c by 0.33%.", "The r²SCAN gap changes by −35 meV when squeezed and by +30 meV when stretched, so dE/d ln V is 1.63 eV and dE/dP is −20.7 meV per GPa.", "The least direct gap changes by −35 meV when squeezed and by +27 meV when stretched, so its dE/d ln V is 1.57 eV and its dE/dP is −20.0 meV per GPa."]}, "run_times": {"this_property": ["r²SCAN relaxation in a fixed cell, 6 runs (16 atoms, 180 k-points): from 12 s (4 steps) to 25 s (2 steps) on 16 vCPUs, summing to 2.1 min.", "r²SCAN single point with band energies, 3 runs (16 atoms, 40 k-points, bands at 31 k-points): 33 to 43 s each on 4 vCPUs (Intel Xeon), summing to 2.0 min.", "Together these used 41 vCPU-minutes."]}}